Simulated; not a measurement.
{"property": "XPS core-level shifts at a defect", "host": "diamond", "formula": "C", "space_group": "Fd-3m", "defect": "Be on a site of C next to O on a site of C", "symbol": "Be_C–O_C(-2)", "charge": -2, "series": ["Core-level shifts of Be in diamond", "Core-level shifts of O in diamond", "Core-level shifts of the host's atoms around a guest on a site of C next to O on a site of C in diamond"], "method": "Every value is calculated by DFT, and not measured, in the plane-wave PAW program VASP 6.6.1. The cell has 216 sites, on a lattice from r²SCAN in our DFT code, with one mean-value k-point, a cutoff of 410 eV and the PAW files Be_GW, C and O. The start is the lowest state of this charge in an earlier search of many sites, shapes and spins, in r²SCAN and HSE06. Its relaxation is in the meta-GGA r²SCAN, as a closed shell. That state's bonds, charges and core levels are used to choose at most three atoms, within 5.5 Å of the defect. On that structure, r²SCAN, the screened hybrid HSE06 and the GGA PBEsol give each one's binding energy as the difference of two total energies (ΔSCF), without and with a whole core hole. Its electron leaves the cell, the valence electrons relax, and the atoms and the other core electrons are held. The hole has no spin, and there is no spin–orbit coupling. Such an energy holds a constant of the PAW file, so only its shift is given, from a reference in the same supercell. Our own code aligns each cell with the perfect one by its far atoms' core levels, and takes out the potential of a charged defect's images, as Kumagai and Oba's point charges (Phys. Rev. B 89, 195205) in the crystal's calculated static permittivity. The warm-ups start from neutral atoms' density, which in a charged cell draws a harmless warning from VASP's mixer (BRMIX).", "definitions": "A positive shift is to a higher binding energy. It's that between two peaks of one sample, with one Fermi level, in the limit of few defects. A defect that moves the Fermi level also moves all the peaks together, which isn't counted. A charged defect's own potential is counted, with no screening by free carriers or by a nearby defect of the other sign. The initial-state part is from the Kohn–Sham core level in the ground state, and the screening part is the rest, which is negative where the electrons screen the hole better than at the reference. The final state is the one that an SCF with a closed shell reached, and there are no satellites, widths or intensities. Few atoms lie beside a dilute defect, so a shift doesn't show that its peak could be seen. A small v is a vacancy.", "lab_check": "This method missed its lab check, whose mark was a mean miss of 25%. On 36 shifts of a host's atom with one or two known bonds changed, r²SCAN's mean miss was 0.63 eV, or 56% of the measured shifts' mean size (59% in HSE06 and 52% in PBEsol). Of the 34 that were measured at 0.3 eV or more, it gave 33 the right sign and 1 almost no shift, but it gave the smaller shift of Si–H in silicon the wrong sign. All are lines of O, C, Si, Ge or As, so no metal's line was checked, and none was measured at a lone defect in a bulk crystal. They are of the same bond at a surface, at an interface or in a film, where its strain, screening and charge differ. Our shift was too large in 13 of the 14 where our defect was charged (mostly O–H), and too small in 15 of the 22 where it was neutral. On 6 shifts between two forms of a guest, mostly in heavily doped or implanted samples, r²SCAN's mean miss was 2.55 eV (89%), with every sign right. Most of that miss is from two shifts in SiO₂ between forms of opposite charge, which it made about 2.5 times too large.", "known_error": "In our tests in r²SCAN, a cell about twice as large moved 35 shifts at 16 charged defects by a mean 0.02 eV (1.5% of their mean size) and at most 0.08, and 12 shifts at 6 neutral ones by a mean 0.04 eV (6%) and at most 0.15, at a deep defect in silicon. A cutoff of 600 eV with harder PAW files for the light elements moved 20 shifts by a mean 0.01 eV (0.7%). Like atoms' core levels in the perfect cells differ by up to 0.04 eV, and mostly by under 0.01, so a shift of under 0.1 eV means little. Searching 61 defects again, with three times the random moves, found a lower state at 7 of their 183 stable charges (4%).", "notes": ["With one k-point, atoms that should be alike beside a deep defect in silicon can differ in their places and shifts, and the most shifted of them is the one given. This host has shown the same error.", "For Be 1s, r²SCAN's initial-state shifts are rough, and so are its screening parts. The whole shifts aren't affected."], "lines": [{"line": "Be 1s", "atom": "Be1", "which": "the defect's own Be", "neighbours_in_r²SCAN": "1 O at 1.59 Å and 3 C at 1.64 to 1.65 Å", "against": "the line of Be_C(-2) in the same crystal", "shift_eV": {"r²SCAN": 1.71, "HSE06": 1.73, "PBEsol": 1.64}, "agreement_between_methods": "The three methods agree on the sign. They span 0.09 eV, or 5% of their mean size.", "parts_in_r²SCAN_eV": {"initial_state": 1.48, "screening": 0.23}, "alignment_and_images_included_in_r²SCAN_eV": 0.03, "reference_sites_in_r²SCAN": [{"neighbours": "4 C at 1.64 to 1.65 Å"}]}, {"line": "O 1s", "atom": "O2", "which": "the defect's own O", "neighbours_in_r²SCAN": "2 C at 1.43 Å and 1 Be at 1.59 Å", "against": "the line of O_i(0) in the same crystal", "shift_eV": {"r²SCAN": -0.74, "HSE06": -0.71, "PBEsol": -0.8}, "agreement_between_methods": "The three methods agree on the sign. They span 0.09 eV, or 12% of their mean size.", "parts_in_r²SCAN_eV": {"initial_state": 0.02, "screening": -0.76}, "alignment_and_images_included_in_r²SCAN_eV": -1.32, "reference_sites_in_r²SCAN": [{"neighbours": "2 C at 1.27 Å"}]}, {"line": "C 1s", "atom": "C7", "which": "the C whose bonds the defect changes most, or one of several such, which is on or near a site of its own, 1.6 Å from the nearest part of the defect", "neighbours_in_r²SCAN": "3 C at 1.50 to 1.51 Å and 1 Be at 1.65 Å", "against": "the line of C in the perfect crystal", "shift_eV": {"r²SCAN": -4.0, "HSE06": -4.07, "PBEsol": -3.9}, "agreement_between_methods": "The three methods agree on the sign. They span 0.17 eV, or 4% of their mean size.", "parts_in_r²SCAN_eV": {"initial_state": -4.14, "screening": 0.14}, "alignment_and_images_included_in_r²SCAN_eV": -1.23, "reference_sites_in_r²SCAN": [{"neighbours": "4 C at 1.54 Å"}]}], "structure_in_r²SCAN": {"shape": "One Be lies on a 4-fold site of C, with 1 O at 1.59 Å and 3 C at 1.64 to 1.65 Å. One O lies 0.39 Å from a 4-fold site of C, with 2 C at 1.43 Å and 1 Be at 1.59 Å. Those two atoms are 1.59 Å apart.", "largest_force_eV_per_Å": 0.03, "triplet_above_the_closed_shell_at_this_structure_and_k_point_eV": 1.57, "nearest_and_most_shifted_atoms": {"columns": "atom, x, y and z (Å from the defect's middle), and initial-state shift (eV; Be 1s, C 1s and O 1s) from its own site in the perfect crystal, or for one of the defect's own atoms from its reference", "rows": ["Be1 0.369 -0.595 0.371 +1.48", "O2 -0.369 0.596 -0.371 +0.02", "C3 0.408 1.250 -1.378 +0.21", "C4 -1.379 1.248 0.407 +0.21", "C5 -0.586 -1.558 1.299 -4.11", "C6 1.298 -1.558 -0.585 -4.10", "C7 1.332 0.335 1.333 -4.14", "C8 -1.549 -0.795 -1.544 -5.07", "C9 1.304 2.095 -0.501 -1.28", "C10 -0.503 2.094 1.305 -1.27", "C11 -0.517 2.055 -2.286 -0.98", "C12 -2.288 2.054 -0.517 -0.98", "C13 1.242 0.259 -2.262 -1.08", "C14 -2.263 0.258 1.242 -1.08", "C15 -1.411 -0.640 2.158 -1.68", "C16 2.157 -0.640 -1.410 -1.68", "C17 0.380 -2.416 -1.425 -2.02", "C18 -1.428 -2.416 0.382 -2.03", "C19 -0.553 -1.544 -2.308 -2.14", "C20 -2.310 -1.544 -0.551 -2.15"]}, "references": {"Be_C(-2)": "One Be lies on a 4-fold site of C, with 4 C at 1.64 to 1.65 Å.", "O_i(0)": "One O lies 0.88 Å from a 4-fold site of C, with 2 C at 1.27 Å. Of the host's other atoms, these have drawn apart: C–C from 1.54 to 2.38 Å."}, "primitive_cell_Å": ["0.0000 1.7799 -1.7799", "-1.7799 -1.7799 0.0000", "0.0000 1.7799 1.7799"], "supercell_matrix": [[-3, 0, 3], [-3, 0, -3], [-3, -6, -3]], "nearest_image_Å": 10.7}, "run_times": ["r²SCAN relaxation in VASP, with core levels and a triplet's single point, 3 runs (216 to 217 atoms): 340 to 461 s each on 16 vCPUs (AMD EPYC, Intel Xeon).", "r²SCAN relaxation of the perfect cell in VASP, with core levels and Bader charges (216 atoms): 156 s on 16 vCPUs (AMD EPYC).", "r²SCAN single point in VASP, and its Bader charges in critic2 (216 atoms): 141 s on 16 vCPUs (AMD EPYC).", "r²SCAN single points without a core hole and with each, in VASP, from a semilocal warm-up, 4 runs (216 to 217 atoms): 153 to 564 s each on 16 vCPUs (AMD EPYC, Intel Xeon).", "HSE06 single point without a core hole, in VASP, from a semilocal warm-up, 4 runs (216 to 217 atoms): 314 to 466 s each on 16 vCPUs (AMD EPYC, Intel Xeon).", "HSE06 single point with a core hole, in VASP, from a semilocal warm-up, 6 runs (216 to 217 atoms): 273 to 667 s each on 16 vCPUs (AMD EPYC, Intel Xeon).", "PBEsol single points without a core hole and with each, in VASP, from a semilocal warm-up, 4 runs (216 to 217 atoms): 107 to 337 s each on 16 vCPUs (AMD EPYC, Intel Xeon).", "PBEsol single point without a core hole, in VASP, from a semilocal warm-up (216 atoms): 80 s on 16 vCPUs (AMD EPYC)."]}